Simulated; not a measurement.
{"formula": "Mn3Sb2", "space_group": "R-3m", "property": "relaxed structure and formation energy", "method": {"name": "r²SCAN", "program": "dft", "known_error": "On magnetic metals in our tests, it missed measured formation enthalpies by 0.08 eV per atom and volumes by 2% on average. Its competing phases and elements may have used any of our builds. Put on one zero, their energies agreed within 0.13 meV per atom in nine of ten, but about one magnetic run in fifty ended in another state."}, "notes": ["A learned potential took the relaxation's first steps, and DFT finished it. No distortion of lower symmetry was looked for, except any that an order of spins or orbitals brings, so the crystal may be unstable against one.", "The values with spin–orbit coupling rest on a further run, with no atom moved and the spins started along c. All the others leave it out.", "The hull is built from a list of measured and predicted phases of these elements, in the same method. Most of those were relaxed by a learned potential and then loosely by DFT, which in a few left the potential's cell as it was.", "In our tests the cohesive energies of 22 transition metals missed by 0.4 eV per atom on average, and a compound carries its elements' errors in proportion.", "The states at the Fermi level are averaged over about 0.1 eV.", "A label such as Sb1 counts that element's sites, in the structure's order.", "r²SCAN can give a metal moments that are too large, or that the real one lacks, and can choose the wrong order.", "r²SCAN's large moments on Mn made several metals' volumes over 5% too large in our tests."], "caution": "Some of these results are doubtful; see the notes after them.", "structure": {"cell": {"a": 5.726, "c": 20.646}, "sites": [["Mn", "18h", 0.1638, 0.8362, 0.4424], ["Sb", "6c", 0, 0, 0.1119], ["Sb", "6c", 0, 0, 0.3316]], "relaxed_in": "r²SCAN", "before_relaxation": {"source": "a calculated one from the Alexandria database", "space_group": "R-3m", "cell": {"a": 5.384, "c": 19.995}, "sites": [["Mn", "18h", 0.1599, 0.8401, 0.4415], ["Sb", "6c", 0, 0, 0.1153], ["Sb", "6c", 0, 0, 0.3305]]}}, "values": {"formation_energy_eV_per_atom": -0.106, "energy_above_hull_meV_per_atom": 89, "cohesive_energy_eV_per_atom": 3.06, "band_gap_eV": 0.0, "states_at_fermi_level_per_eV_per_atom": 0.49, "unenhanced_sommerfeld_coefficient_mJ_per_K2_per_mol_of_atoms": 1.15, "density_g_per_cm3": 6.94, "volume_Å3_per_atom": 19.54, "magnetic_order": "antiferromagnetic", "kind_of_order_is_decided_in_this_method": true, "net_moment_μB_per_formula_unit": 0.0, "formation_energy_with_spin_orbit_eV_per_atom": -0.104, "band_gap_with_spin_orbit_eV": 0.0, "states_at_fermi_level_with_spin_orbit_per_eV_per_atom": 0.49, "dimensions_of_bonding": 3, "is_polar": false, "nearest_neighbours_Å": {"Mn–Sb": 2.78}, "neighbours": {"Mn": "5 Sb (1 at 2.78, 1 at 2.81 and 3 at 2.86 Å) and 6 Mn (2 at 2.81, 2 at 2.88 and 2 at 2.91 Å)", "Sb1": "9 Mn at 2.86 Å", "Sb2": "6 Mn (3 at 2.78 and 3 at 2.81 Å) and 3 Sb at 3.31 Å"}, "lowest_mixture_of_other_formulas": [{"formula": "Mn2Sb", "space_group": "P4/nmm", "share_of_atoms": 0.6, "formation_energy_eV_per_atom": -0.169, "structure_is_from": "the Materials Project"}, {"formula": "MnSb", "space_group": "P6_3/mmc", "share_of_atoms": 0.4, "formation_energy_eV_per_atom": -0.235, "structure_is_from": "the Materials Project"}], "energy_above_that_mixture_meV_per_atom": 89}, "notes_on_the_results": {"notes": ["The formation energy is relative to antiferromagnetic δ-Mn (lower in r²SCAN than its usual form) and rhombohedral Sb.", "Another structure of this formula, one built by analogy with a form of Mn₃As₂, in space group C2/m, lies 41 meV per atom below the crystal. That structure has a formation energy of −0.147 eV per atom and 20.4 Å³ per atom, and is listed with 10 atoms in its primitive cell. On its own mesh of k-points, that structure's gap is zero in r²SCAN (a full calculation may find another magnetic order, and a gap that differs by about 1 eV).", "The relaxed crystal is itself among the listed phases, one built by analogy with a form of V₃Sb₂.", "A non-collinear magnetic order, of which none was calculated, is likely to be lower.", "In its magnetic order, a distortion strains the crystal by up to 2.9% and shifts atoms by up to 0.04 Å, which is averaged out in the structure that is given."]}, "run_times": {"relaxation_and_ground_state": ["The learned potential PET-OMat, first guess at the structure, which DFT may not use (10 atoms): 7 s on 4 vCPUs (AMD EPYC).", "r²SCAN single point, 5 runs (10 atoms, spin-polarised): from 13 s (108 k-points) to 36 s (245 k-points, light settings) on 4 vCPUs (AMD EPYC), summing to 2.0 min.", "r²SCAN single point, 17 runs (spin-polarised): from 8 s (20 atoms, 121 k-points, light settings) to 30 s (20 atoms, 243 k-points) on 16 vCPUs (AMD EPYC), summing to 4.9 min.", "r²SCAN relaxation, 4 runs (spin-polarised): from 12 s (10 atoms, 200 k-points, 4 steps) to 68 s (20 atoms, 100 k-points, 7 steps) on 16 vCPUs (AMD EPYC), summing to 2.1 min.", "r²SCAN single point with band energies (20 atoms, 243 k-points, bands at 164 k-points, spin-polarised): 85 s on 16 vCPUs (AMD EPYC).", "r²SCAN single point with density of states (20 atoms, 54 k-points, 432-point k-mesh for the density of states, spin-polarised): 55 s on 16 vCPUs (AMD EPYC).", "r²SCAN+SOC single point with density of states (20 atoms, 54 k-points, 432-point k-mesh for the density of states): 2.8 min on 16 vCPUs (AMD EPYC).", "Together these used 3.4 vCPU-hours."]}}